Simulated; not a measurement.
{"formula": "Ti2MoAu", "space_group": "P4/mmm", "property": "orbital make-up of the electronic states", "method": {"name": "r²SCAN, with Löwdin's projections of the states", "program": "our DFT code", "known_error": "In our tests on 61 crystals, our DFT code and VASP agreed within 0.05 eV on a centre and 1 point on a share nine times in ten, but another choice of orbitals often changes a share by 10 to 60% of itself, and typically moves a centre by 0.1 eV, or by 0.3 for an early metal's d and 0.7 for a metal's p."}, "notes": ["Our DFT code projects the states on free atoms' orbitals, made orthogonal by Löwdin's method, and our own script averages over energy, so counts and shares are approximate.", "A shell's centre is the mean energy of the middle 80% of its filled states, over all its element's atoms, and its marks are the means around their 10% and 90% points. Its count includes its share of the bonds, so a formally empty shell has one too.", "Energies are from the Fermi level, and states are counted down to −12 eV, or −17 for Ti 3d and Mo 4d. A shell may have gaps between its marks, so its centre is a mean and needn't be a level. Weight in a distant band can pull a mark far out, and the centre too.", "Densities of states are of both spins, and are converged to about 5%, except beside narrow peaks and in dips. Those at the Fermi level are averaged over about 0.1 eV, so beside a steep edge they take in its tail.", "The rest of the states lies in shells that aren't named, such as most elements' outer s, or in no orbital, as between the atoms. Most metals' empty p shells aren't projected on, so their neighbours' counts and shares take in part of that weight.", "These states are calculated without spin–orbit coupling, which would split Au 5d."], "structure": {"cell": {"a": 3.228, "c": 6.231}, "sites": [["Ti", "2g", 0, 0, 0.2314], ["Mo", "1c", 0.5, 0.5, 0], ["Au", "1d", 0.5, 0.5, 0.5]], "relaxed_in": "r²SCAN", "starting_structure": "a calculated one from the Open Quantum Materials Database"}, "values": {"filled_shells": {"Ti 3d": {"electrons_per_atom": 2.8, "centre_eV": -1.74, "lower_mark_eV": -4.7, "upper_mark_eV": -0.3}, "Mo 4d": {"electrons_per_atom": 5.6, "centre_eV": -1.84, "lower_mark_eV": -3.5, "upper_mark_eV": -0.7}, "Au 5d": {"electrons_per_atom": 9.5, "centre_eV": -5.47, "lower_mark_eV": -6.2, "upper_mark_eV": -3.9}}, "states_at_the_fermi_level_per_eV_per_atom": 0.79, "mean_states_per_eV_per_atom_in_ranges_from_the_fermi_level": {"−1.5 to 0 eV": 1.0, "−0.3 to 0 eV": 0.76, "0 to 0.3 eV": 0.81, "0 to 1.5 eV": 0.85}, "shares_at_the_fermi_level_percent": {"Ti 3d": 57, "Mo 4d": 17, "Au 5d": 4, "the rest": 22}, "states_at_the_fermi_level_per_eV_per_atom_of_its_element": {"Ti 3d": 0.9, "Mo 4d": 0.54, "Au 5d": 0.14}}, "ground_state": {"method": "r²SCAN", "program": "our DFT code", "energy_above_hull_meV_per_atom": 0, "magnetic_order": "none"}, "notes_on_the_results": {"notes": ["Within 1.5 eV of the Fermi level the density of states, per eV and atom and averaged over about 0.1 eV, is highest (1.35) at −1.35 eV. It stays above half of that from −2.78 to +0.88 eV, which reaches beyond those 1.5 eV. Within 1.5 eV of the Fermi level it is lowest (0.61) at +0.95 eV."]}, "run_times": {"this_property": ["Our DFT code, r²SCAN single point with density of states (4 atoms, 726 k-points, 4,400-point k-mesh for the density of states): 18 s on 4 vCPUs (AMD EPYC)."]}}